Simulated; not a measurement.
{"formula": "Zr2FeP", "space_group": "Amm2", "property": "magnetic ground state among collinear orders", "method": {"name": "r²SCAN", "program": "dft", "known_error": "On metals of V to Ni other than oxides and halides in our tests, it told rightly whether a magnet has a net moment or is an antiferromagnet in 82 of 96, made strong magnets' net moments 14% too large on average, and gave moments to 13 of 22 that have no magnetic order. Its competing phases and elements may have used any of our builds. Put on one zero, their energies agreed within 0.13 meV per atom in nine of ten, but about one magnetic run in fifty ended in another state."}, "notes": ["The moments are spins alone, and a site's is that within a sphere whose radius is about 0.4 of its atom's shortest bond.", "A label such as Zr1 counts that element's sites, in the structure's order.", "r²SCAN puts the magnetic metals Cr, Fe and Co too low in energy beside many of their compounds, so one that has been made can seem unstable, most of all where that element is among its competing phases.", "Plain r²SCAN's moments in the antiferromagnetic metals that we tested were about right where the measured ones are large, but 1 to 2 μB too high where those are about 2 μB or less. Plain r²SCAN also gives moments, small or large, to many metals that have no magnetic order."], "caution": "Some of these results are doubtful; see the notes after them.", "values": {"magnetic_order": "antiferromagnetic", "kind_of_order_is_decided_in_this_method": true, "net_moment_μB_per_formula_unit": 0.0, "site_moments_μB": {"Zr1": [0.06, -0.06], "Zr2": [0.23, -0.23], "Fe": [2.17, -2.17]}, "list_of_orders": [{"order": "the ground state's order (spins opposed in none of the Fe–Fe pairs at 3.63 Å, none at 3.76 Å and all at 5.31 Å)", "energy_meV_per_magnetic_atom": -57}, {"order": "spins opposed in none of the Fe–Fe pairs at 3.63 Å, half at 3.76 Å and all at 5.31 Å", "energy_meV_per_magnetic_atom": -44}, {"order": "spins opposed in none of the Fe–Fe pairs at 3.63 Å, all at 3.76 Å and all at 5.31 Å", "energy_meV_per_magnetic_atom": -42}, {"order": "parallel spins", "energy_meV_per_magnetic_atom": 0}, {"order": "spins opposed in all of the Fe–Fe pairs at 3.63 Å, none at 3.76 Å and half at 5.31 Å", "energy_meV_per_magnetic_atom": 26}]}, "structure": {"cell": {"a": 3.77, "b": 3.629, "c": 9.958}, "sites": [["Zr", "2a", 0, 0, 0], ["Zr", "2b", 0.5, 0, 0.2869], ["Fe", "2a", 0, 0, 0.7223], ["P", "2b", 0.5, 0, 0.5701]], "relaxed_in": "r²SCAN", "starting_structure": "a calculated one from the Alexandria database"}, "ground_state": {"method": "r²SCAN", "program": "dft", "energy_above_hull_meV_per_atom": 92}, "notes_on_the_results": {"notes": ["By their coarse meshes of k-points, the list's energies can be several meV off.", "Spins are parallel out to 5.23 Å, and opposed in all of the Fe–Fe pairs at 5.30 Å and in all at 6.50 Å. The spins form alternating (001) layers, 5.0 Å apart.", "This is the lowest state found from 12 collinear starts. The list's distances and energies, per Fe, are from rougher runs with fewer k-points, on the structure relaxed from parallel spins. With the two compared states relaxed and with the full k-points, this state lies 60 meV per Fe below parallel spins. The list leaves out further states, from +21 up."]}}